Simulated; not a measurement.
{"formula": "TeO3", "space_group": "Pnna", "property": "Seebeck coefficient against doping and temperature", "of": {"carriers": "electrons"}, "method": {"name": "Boltzmann equation at a constant relaxation time, on HSE06's bands with spin–orbit coupling, as our own script fitted them to its levels and r²SCAN's", "program": "The DFT code and BoltzTraP2 26.3.1", "known_error": "In our only tests with gaps over 1 eV in r²SCAN, on three oxides and TiCoSb, whose gaps reach 2.2 eV, it fell short of all 14 measured coefficients, typically by a third. Our checks add no k-points between the lines that a note describes, so a value can occasionally be off by several times what they show, above all where many bands cross near an edge, as in a supercell."}, "notes": ["Each mass is that of one parabolic band with as many electrons and the same conductivity or Seebeck coefficient.", "The values without an axis are for grains of all orientations side by side.", "While one sign of carrier conducts, the coefficient depends on how the relaxation time changes with energy, and not on its length. The second set of values has scattering in proportion to the density of states, which in doped crystals missed measurements by more, nearly always falling short, and sometimes had the wrong sign.", "The highest power factor is sought among the dopings of 10¹⁷ to 10²¹ per cm³ that give the coefficient the carriers' own sign, and leave the Fermi level within 0.5 eV of the gap.", "Doping only moves the Fermi level in the static crystal's bands, which is crude at 10²¹ per cm³. Phonon drag and polarons are left out, and whether the crystal can be so doped or so heated isn't calculated.", "The remaining notes are on the crystal's structure and ground state.", "The gap in r²SCAN is typically 20 to 30% too narrow, by our tests."], "caution": "Some of these results are doubtful; see the notes after them.", "structure": {"cell": {"a": 5.141, "b": 4.819, "c": 8.363}, "sites": [["Te", "4c", 0.25, 0, 0.0925], ["O", "4d", 0.1136, 0.25, 0.25], ["O", "8e", 0.065, 0.2133, 0.9266]], "relaxed_in": "r²SCAN", "starting_structure": "a calculated one from the Alexandria database"}, "values": {"net_doping_per_cm3": [1e+18, 1e+19, 1e+20, 1e+21], "seebeck_coefficient_microvolt_per_K": {"300 K": [-388, -199, -62, null], "600 K": [-479, -284, -115, null], "900 K": [-534, -337, -156, null]}, "seebeck_coefficient_with_scattering_by_density_of_states_microvolt_per_K": {"300 K": [-342, -157, -37, null], "600 K": [-429, -236, -75, null], "900 K": [-480, -284, -108, null]}, "seebeck_coefficient_by_axis_microvolt_per_K": {"a": {"300 K": [-388, -199, -62, null], "600 K": [-479, -284, -114, null], "900 K": [-533, -336, -155, null]}, "b": {"300 K": [-388, -199, -62, null], "600 K": [-479, -284, -114, null], "900 K": [-533, -337, -156, null]}, "c": {"300 K": [-388, -199, -62, null], "600 K": [-480, -285, -115, null], "900 K": [-534, -338, -157, null]}}, "conductivity_over_relaxation_time_1e18_per_ohm_m_s": {"300 K": [0.063, 0.62, 5.7, null], "600 K": [0.06, 0.59, 5.6, null], "900 K": [0.057, 0.57, 5.4, null]}, "conductivity_over_relaxation_time_by_axis_1e18_per_ohm_m_s": {"a": {"300 K": [0.064, 0.64, 5.9, null], "600 K": [0.061, 0.61, 5.7, null], "900 K": [0.058, 0.58, 5.5, null]}, "b": {"300 K": [0.053, 0.52, 4.8, null], "600 K": [0.05, 0.5, 4.7, null], "900 K": [0.048, 0.48, 4.5, null]}, "c": {"300 K": [0.071, 0.7, 6.5, null], "600 K": [0.068, 0.67, 6.4, null], "900 K": [0.065, 0.64, 6.1, null]}}, "fermi_level_above_the_conduction_band_bottom_eV": {"300 K": [-0.05, 0.02, 0.17, null], "600 K": [-0.16, -0.03, 0.15, null], "900 K": [-0.29, -0.1, 0.13, null]}, "conductivity_mass_in_electron_masses": {"300 K": [0.45, 0.45, 0.49, null], "600 K": [0.47, 0.48, 0.5, null], "900 K": [0.5, 0.5, 0.52, null]}, "seebeck_mass_in_electron_masses": {"300 K": [0.44, 0.44, 0.45, null], "600 K": [0.45, 0.45, 0.46, null], "900 K": [0.46, 0.46, 0.46, null]}, "highest_power_factor_over_relaxation_time_1e10_W_per_m_K2_s": {"300 K": 2.7, "600 K": 7.5, "900 K": 13}, "doping_at_that_power_factor_per_cm3": {"300 K": 3e+19, "600 K": 7e+19, "900 K": 1e+20}, "seebeck_coefficient_at_that_power_factor_microvolt_per_K": {"300 K": -134, "600 K": -136, "900 K": -138}, "gap_of_these_bands_eV": 3.32}, "ground_state": {"method": "r²SCAN", "program": "dft", "energy_above_hull_meV_per_atom": 42, "magnetic_order": "none"}, "notes_on_the_results": {"notes": ["The bands are r²SCAN's, corrected by a fit to HSE06's own levels at 38 k-points. Near the edges the fit misses a point that is left out of it by about 8 meV, on average.", "The bands have a gap of 3.32 eV, against a gap of 2.21 eV in r²SCAN with spin–orbit coupling.", "Within 0.3 eV of their bottom, the conduction bands have minima at Γ (one valley).", "The sums count the calculated bands' states within 1.2 eV of the band edges, with BoltzTraP2's limit on the Fermi function's argument (fd._FD_XMAX) set to 60. For the second set, our script finds the mean squared velocity at each energy in bins of 0.005 meV, on up to eight randomly shifted k-meshes.", "BoltzTraP2 interpolated the bands from 418 k-points that symmetry leaves distinct, and misses further points near the edges by about 1 meV. The crystal's lattice planes lie up to 8.4 Å apart, so each k-point near a band edge was put on a line of 16 across the zone, at right angles to those planes. As a check, the sums were repeated with lines of half as many, and with a Fourier series that is smoother from one line to the next, each time with other random shifts. That changes the given tables of Seebeck coefficients and conductivities by 4% or less, with a coefficient's size taken as at least 86 μV/K and at most 500.", "A null Seebeck coefficient at one doping is where the Fermi level would lie over 0.5 eV beyond the gap, which wasn't calculated.", "The remaining notes are on the crystal's structure and ground state.", "The crystal lies 42 meV per atom above another structure of this formula, a measured one (COD 7035629) in space group R-3c."]}, "run_times": {"this_property": ["r²SCAN+SOC single point with band energies, 5 runs (16 atoms, 48 k-points): from 10 s (bands at 9 k-points) to 26 s (bands at 78 k-points) on 16 vCPUs (AMD EPYC), summing to 82 s.", "Gaussian-process model of a hybrid's correction to the bands, 3 runs: 2 s each on 4 vCPUs (AMD EPYC), summing to 6 s.", "HSE06+SOC single point with band energies, 2 runs (16 atoms, 18 k-points, light settings): 71 s (bands at 12 k-points) and 75 s (bands at 18 k-points) on 16 vCPUs (AMD EPYC).", "r²SCAN+SOC single point with band energies, 3 runs (16 atoms, 48 k-points): from 53 s (bands at 97 k-points) to 75 s (bands at 96 k-points) on 16 vCPUs (Intel Xeon), summing to 3.1 min.", "BoltzTraP2, band interpolation and Boltzmann transport, 3 runs (16 atoms, 16 bands): from 17 s (267 irreducible k-points) to 26 s (418 irreducible k-points) on 4 vCPUs (AMD EPYC), summing to 66 s.", "BoltzTraP2, band interpolation and search for valleys (16 atoms, 16 bands, 134 irreducible k-points): 3 s on 4 vCPUs (AMD EPYC).", "Together these used 1.9 vCPU-hours."]}}